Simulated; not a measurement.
{"formula": "FeAsO4", "space_group": "Imma", "property": "electronic permittivity and Born charges", "method": {"name": "HSE06 perturbation theory, with the ions held, on the structure from r²SCAN+U (U = 2.5 eV on Fe), in its magnetic order", "program": "dft", "known_error": "In our tests of HSE06 on 15 magnetic insulators, beside four in which it gave no value or didn't finish, the electronic permittivity was typically 6% from the measured one, and no crystal's mean error was much over 10%, except in two compounds of Eu, whose values were 20 and 51% too high."}, "notes": ["The indices and the reflectance, at normal incidence, hold well below the gap and above the vibrations, and the polarisability is by Clausius and Mossotti's relation. A single permittivity is a mean over directions, and the single index and the reflectance follow from the mean electronic permittivity. The principal indices are listed lowest first, and the birefringence is their spread.", "Tensors have x along a and y in the plane of a and b, and a Born tensor is that of the atom at its site's listed position, with a row for each direction of the field. An element's sites are numbered in the structure's order.", "The structure's stability wasn't tested in HSE06.", "The remaining notes are on the crystal's structure and ground state.", "A real form can lie above another if it is made at high pressure or temperature. DFT can also misrank two forms, as r²SCAN puts rutile above anatase, and hcp Co above bcc.", "In our tests on oxides, the gap in r²SCAN with a U missed measured ones by 0.5 eV on average, and was about as often too wide as too narrow.", "r²SCAN+U can choose the wrong magnetic order, or give one to a crystal that really has none."], "structure": {"cell": {"a": 10.82, "b": 13.55, "c": 6.554}, "sites": [["Fe", "4a", 0, 0, 0], ["Fe", "8g", 0.25, 0.136, 0.25], ["As", "4e", 0, 0.25, 0.0692], ["As", "8g", 0.25, 0.5731, 0.25], ["O", "8h", 0, 0.1447, 0.9373], ["O", "8i", 0.1275, 0.25, 0.2245], ["O", "16j", 0.1361, 0.0156, 0.2093], ["O", "16j", 0.2185, 0.1395, 0.5449]], "relaxed_in": "r²SCAN+U (U = 2.5 eV on Fe)", "starting_structure": "a measured one from the Crystallography Open Database"}, "values": {"electronic_permittivity": 3.57, "refractive_index": 1.89, "principal_refractive_indices": [1.813, 1.926, 1.93], "birefringence": 0.117, "reflectance_below_the_gap": 0.095, "electronic_polarisability_Å3_per_formula_unit": 8.83, "electronic_permittivity_tensor": [[3.29, 0, 0], [0, 3.72, 0], [0, 0, 3.71]], "born_charges_e": [{"site": "Fe1", "mean": 4.13, "tensor": [[4.99, 0, 0], [0, 4.2, -0.44], [0, 0.71, 3.21]]}, {"site": "Fe2", "mean": 3.95, "tensor": [[2.87, 0, 0.34], [0, 4.28, 0], [0.18, 0, 4.7]]}, {"site": "As1", "mean": 4.06, "tensor": [[4.63, 0, 0], [0, 4.69, 0], [0, 0, 2.84]]}, {"site": "As2", "mean": 3.84, "tensor": [[3.11, 0, 0.47], [0, 3.5, 0], [0.33, 0, 4.91]]}, {"site": "O1", "mean": -1.93, "tensor": [[-1.39, 0, 0], [0, -3.32, -0.38], [0, -0.53, -1.08]]}, {"site": "O2", "mean": -2.2, "tensor": [[-2.82, 0, -0.87], [0, -2.48, 0], [-0.71, 0, -1.31]]}, {"site": "O3", "mean": -2.0, "tensor": [[-2.38, 0.09, -0.83], [0.03, -1.95, -0.01], [-0.88, -0.06, -1.68]]}, {"site": "O4", "mean": -1.88, "tensor": [[-0.92, -0.01, 0.06], [0.02, -1.26, 0.59], [0.09, 0.57, -3.45]]}]}, "ground_state": {"method": "r²SCAN+U", "program": "dft", "energy_above_hull_meV_per_atom": 13, "magnetic_order": "antiferromagnetic"}, "notes_on_the_results": {"notes": ["The remaining notes are on the crystal's structure and ground state.", "The crystal lies 13 meV per atom above another structure of this formula, one from our own calculations in space group Pbcn."]}, "run_times": {"this_property": ["HSE06 single point (72 atoms, 6 k-points, spin-polarised): 1.9 min on 16 vCPUs (AMD EPYC).", "HSE06 DFPT permittivity and Born charges with their ground state (72 atoms, 6 k-points, further k-points of its own for the field's response, spin-polarised): 19 min on 32 vCPUs (Intel Xeon).", "Together these used 11 vCPU-hours."]}}